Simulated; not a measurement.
{"formula": "UO2F2", "space_group": "R-3m", "property": "electronic permittivity and Born charges", "method": {"name": "HSE06 perturbation theory, with the ions held, on the structure from r²SCAN+rVV10", "program": "dft", "known_error": "In our tests of HSE06 on 19 crystals without moments, the electronic permittivity was typically 2% from the measured one, and at worst 35% too low, but no tested crystal had Pa or a heavier actinide."}, "notes": ["The indices and the reflectance, at normal incidence, hold well below the gap and above the vibrations, and the polarisability is by Clausius and Mossotti's relation. A single permittivity is a mean over directions, and the single index and the reflectance follow from the mean electronic permittivity. The principal indices are listed lowest first, and the birefringence is their spread.", "Tensors have x along a and y in the plane of a and b, and a Born tensor is that of the atom at its site's listed position, with a row for each direction of the field.", "The structure's stability wasn't tested in HSE06.", "The values leave out spin–orbit coupling.", "The remaining notes are on the crystal's structure and ground state.", "Where empty 5f levels set the gap, that in r²SCAN+rVV10 can be far narrower than a hybrid functional's, and we haven't tested it against measurement.", "With spin–orbit coupling a gap in r²SCAN+rVV10 is usually too narrow, so it needn't be nearer the real one than the gap without."], "caution": "The crystal's structure or ground state is in some doubt; see the notes after the results.", "structure": {"cell": {"a": 4.208, "c": 14.994}, "sites": [["U", "3a", 0, 0, 0], ["O", "6c", 0, 0, 0.1166], ["F", "6c", 0, 0, 0.3361]], "relaxed_in": "r²SCAN+rVV10", "starting_structure": "a calculated one from the Materials Project"}, "values": {"electronic_permittivity": 2.59, "refractive_index": 1.61, "principal_refractive_indices": [1.577, 1.577, 1.676], "birefringence": 0.099, "reflectance_below_the_gap": 0.055, "electronic_polarisability_Å3_per_formula_unit": 6.35, "electronic_permittivity_tensor": [[2.49, 0, 0], [0, 2.49, 0], [0, 0, 2.81]], "born_charges_e": [{"site": "U", "mean": 4.97, "tensor": [[4.69, 0, 0], [0, 4.69, 0], [0, 0, 5.52]]}, {"site": "O", "mean": -1.13, "tensor": [[-0.52, 0, 0], [0, -0.52, 0], [0, 0, -2.37]]}, {"site": "F", "mean": -1.35, "tensor": [[-1.83, 0, 0], [0, -1.83, 0], [0, 0, -0.39]]}]}, "ground_state": {"method": "r²SCAN+rVV10", "program": "dft", "energy_above_hull_meV_per_atom": 0, "magnetic_order": "none"}, "notes_on_the_results": {"notes": ["The remaining notes are on the crystal's structure and ground state.", "Learned potentials relaxed some other structures of this formula and put them higher, and DFT didn't calculate them, so one may still be lower."]}, "run_times": {"this_property": ["HSE06 single point (5 atoms, 108 k-points): 10 s on 16 vCPUs (AMD EPYC).", "HSE06 DFPT permittivity and Born charges with their ground state (5 atoms, 108 k-points): 48 s on 16 vCPUs (AMD EPYC).", "Together these used 15 vCPU-minutes."]}}